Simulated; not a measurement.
{"title": "Selective deposition: binding and first reactions of Mo(CO)₆ [hexacarbonylmolybdenum] on hydroxylated monoclinic ZrO₂(-111), with 4.5 bridging OH per nm²", "notation": "A star marks what is bound to the surface. CO is carbonyl.", "series": [{"series": "Selective deposition: Mo(CO)₆ [hexacarbonylmolybdenum] on each surface", "what_changes": "the surface"}, {"series": "Selective deposition: each precursor on hydroxylated monoclinic ZrO₂(-111), with 4.5 bridging OH per nm²", "what_changes": "the precursor"}], "method": {"slab": "The slab was cut from the bulk crystal, with 3 trilayers, of which the lowest is held. Water was split on it, at places that were sought with the learned potential PET-MAD and ranked in r²SCAN+rVV10. Its back has the same ending, which is held too. For this record DFT relaxed all but the 45 held atoms of the slab's 126 (Zr₃₆H₁₂O₇₈), in a periodic cell of 11.97 by 12.18 Å at 114° (1.33 nm²) that is 32.5 Å high.", "dft": "Plane-wave PAW DFT, with a cutoff of 540 eV (around which the plane waves fade out), the Γ point alone, Gaussian smearing of 0.01 eV and a dipole correction. Each gas is one molecule in a box, at the same cutoff. Structures were converged on r²SCAN+rVV10's own forces, to 0.03 eV/Å unless a doubt says otherwise, by our optimiser, in which a learned potential only chooses the next point. Each energy is then a single point with a search for lower electronic states, magnetic ones included. The values in HSE06-D3(BJ), optB88-vdW, rev-vdW-DF2 and ωB97M-V are such single points on r²SCAN+rVV10's structures, and not those methods' own minima or saddles.", "search_for_poses": "Poses of the whole molecule were proposed by the learned potential PET-MAD-S 1.6.0 and another learned potential, from 240 starts and by brief heating. DFT relaxed 6 of the lowest. The bound state is the lowest that stayed whole, of those and of the reactions' own starts, and a lower one may exist.", "search_for_reactions": "The sorts of reaction were chosen by rule, from the molecule's groups and the face's sites. Each was searched with the potential PET-MAD (PET-MAD-S 1.6, learned from r²SCAN without spin), with D3(BJ) added, from many docked starts at a few sites of each kind and from the lowest poses, by climbing from half-made bonds and by driving them. A second search with a learned potential proposed further paths. DFT followed the likeliest paths of the likeliest sorts, going by their tops and by how firmly their products are held. A product is its own path's, and a lower one may lie at another site. A saddle has a negative curvature in DFT, and was followed down on both sides. No barrier was searched for between the gas, the bound state and a path's own start. A lower path, or another reaction altogether, may exist.", "warnings": "The optimiser's points go through the program's interface for dynamics, which can warn of a trajectory's energy whenever the search jumps to an unrelated structure. A real change of electronic state at a given structure shows against its single point, and is then listed as a doubt.", "states": "All of these are r²SCAN+rVV10's, unless a key names another method. An atom's number is its place in the cell, and a bonded neighbour is any atom within about 1.3 times the sum of the covalent radii, which at a saddle can be a mere contact. Energies count from the surface before the step, with any arriving gas far away. An imaginary wavenumber is from DFT's curvature along a direction that the optimiser's model gave, so its size is a lower limit. A slab's gap and edges are those of the whole thin slab at its k-points, surface states and underside included, so they aren't the material's own. Where a molecule has no bound empty level, its LUMO is a state of its box. The dipole is the whole cell's, and is positive where its positive end is on top. Lists of vibrations hold the other atoms still, and so can give a smaller imaginary one. Positions are those of the molecule and the atoms that hold it, with the vacuum along +z."}, "known_errors": ["This method's transition states missed our check against measurements: r²SCAN+rVV10 put 18 of 19, mostly of small molecules on silicon and metals, lower against the gas than experiments do, and was off by 0.38 eV on average (76% of their mean size, or 3.7 decades in a rate at 250 °C), and rev-vdW-DF2 by 0.30 eV (59%). A second check judged r²SCAN+rVV10's mean errors by pass marks that we fixed beforehand. Its measurements are mostly of small molecules, and its desorptions mostly of weakly bound ones, near 200 K. The 55 free-energy barriers to desorption from metals were 22% off, mostly too high, which passes, but is no better than guessing one value for all (rev-vdW-DF2 was 30% off, mostly too low, and misses). Without Au and Ag r²SCAN+rVV10's error is 32%, which would miss. The 31 on bare oxides and graphite were 18% off, which passes (rev-vdW-DF2 was 29% off, and misses). The 20 prefactors of desorption were 1.5 decades off, mostly too high, which only just passes, but is no better than guessing one value for all. The 16 free-energy barriers to a first reaction on metals were 26% off, mostly too low, which misses (rev-vdW-DF2 was 26% off, mostly too low, and misses). The 14 free-energy barriers to a layer's decomposition on metals were 51% off, mostly too high, which misses, and is no better than guessing one value for all (rev-vdW-DF2 was 50% off, and misses). The worst was four times too high, in a perfect layer that left its fragments no free site, and 3 more layers gave no value. The 10 chances that a precursor reacts at a collision were 4.2 decades off, too high in 8, which misses, and is no better than guessing one value for all (rev-vdW-DF2 was 4.0 decades off, too high in 8, and misses). About half of those references are our estimates from the dose that saturates a face, whereas the calculation is for its best site. The 12 chances that H₂ or CH₄ reacts at a collision with a metal were 1.6 decades off, too high in 12, which passes (rev-vdW-DF2 was 1.0 decades off, too high in 10, and passes). The 43 full layers' densities were 27% off, which misses. On metals the outcome was right for 42 of 43 molecules that react on heating, and 18 of 27 that leave whole, which misses. Another 5 of its slowest cases hadn't ended. No rate was checked for a precursor of Mo, Ru or Hf, on a native oxide, or for any precursor on a layer.", "In r²SCAN+rVV10, 39 bound states moved by 0.02 eV on average (1% of the binding), and by 0.2 eV at most. The tops of 34 fastest reactions moved by 0.11 eV (11% of the barrier): four were lower by 0.1 to 0.5 eV, and three were higher, the worst by 0.8 and 1.2 eV. Once a slower reaction's top fell by 0.5 eV, which made it the fastest. Both searches share their potentials and their rules for sites, so they can miss the same path.", "Outside the rates, energies are electronic ones, extrapolated to no smearing, with no zero-point, thermal or entropy terms and no spin–orbit coupling. They hold for this slab and coverage, and the slab's size wasn't varied for this case.", "The face is one ideal slab, without steps, defects or impurities other than any that its description names, and it carries one such molecule in each cell.", "These are calculated steps on ideal slabs, and no forecast of whether or where a film grows, even where the methods agree. A rule that we built on such steps called 22 of 50 published cases of selective deposition rightly (44%), where always saying “no selectivity” gets 25."], "binding": {"value": {"quantity": "adsorption energy, which is negative where it binds. With its sign turned it's the barrier to desorption, if none lies in the way of adsorption", "eV": {"r²SCAN+rVV10": -0.72, "HSE06-D3(BJ)": -0.83, "optB88-vdW": -0.73, "rev-vdW-DF2": -0.51, "ωB97M-V": -0.76}, "agreement": "The slab's 5 methods with dispersion agree on the sign, and span 0.32 eV, or 44% of r²SCAN+rVV10's value."}, "relaxed_poses_above_the_lowest_in_r²SCAN+rVV10_eV": "0.00, 0.00, 0.02, 0.08 (it reacted), 0.10, 0.13. These are the relaxations' own energies, before any search for a lower magnetic state.", "held_by": "1 bond between its O and the face's Zr", "shortest_distances_Å": {"its O to the face's Zr": 2.62}, "states": {"the surface alone": {"bonded_neighbours_Å": {"Zr100": "O79 1.98, O107 2.05, O94 2.09, O113 2.10, O109 2.22, O89 2.32", "Zr103": "O82 2.07, O86 2.14, O107 2.17, O114 2.19, O117 2.22, O111 2.27, O119 2.36"}, "bader_charges_e": {"Zr100": 2.64, "Zr103": 2.7}, "gap_eV": {"r²SCAN+rVV10": 4.43, "HSE06-D3(BJ)": 5.56}, "band_edges_from_the_vacuum_eV": {"r²SCAN+rVV10": {"highest_filled": -6.52, "lowest_empty": -2.09}, "HSE06-D3(BJ)": {"highest_filled": -7.22, "lowest_empty": -1.67}}, "dipole_e_Å": 0.0}, "the free molecule": {"bonded_neighbours_Å": {"Mo127": "C136 2.05, C128 2.05, C134 2.05, C132 2.05, C130 2.05, C138 2.05", "O137": "C136 1.14", "O139": "C138 1.14"}, "bader_charges_e": {"Mo127": 1.45, "O137": -1.18, "O139": -1.18}, "homo_lumo_gap_eV": {"r²SCAN+rVV10": 3.91, "HSE06-D3(BJ)": 4.64}}, "the bound molecule": {"bonded_neighbours_Å": {"Zr100": "O79 1.99, O107 2.06, O94 2.09, O113 2.10, O109 2.22, O89 2.32, O137 2.62", "Zr103": "O82 2.07, O86 2.14, O107 2.17, O114 2.18, O117 2.24, O111 2.25, O119 2.42", "Mo127": "C136 2.03, C138 2.05, C132 2.06, C128 2.06, C134 2.06, C130 2.07", "O137": "C136 1.15, Zr100 2.62", "O139": "C138 1.14"}, "bader_charges_e": {"Zr100": 2.66, "Zr103": 2.7, "Mo127": 1.46, "O137": -1.23, "O139": -1.2, "sum over the atoms from the gas": -0.03}, "gap_eV": {"r²SCAN+rVV10": 3.5, "HSE06-D3(BJ)": 4.48}, "dipole_e_Å": 0.16}}, "vibrations": {"method": "r²SCAN+rVV10, harmonic, with imaginary wavenumbers written as negative", "moving_atoms": "C6MoO6", "zero_point_energy_less_the_reactants_eV": 0.02, "wavenumbers_per_cm": [2159, 2068, 2065, 2042, 2026, 2000, 620, 619, 616, 531, 528, 524, 484, 482, 481, 442, 415, 406, 388, 387, 385, 342, 340, 338, 128, 109, 101, 94, 89, 77, 70, 66, 60, 44, 40, 35, 23, 20, 13]}, "positions_Å": "O79 -1.78 -0.82 12.45; O82 -0.23 2.84 13.20; O86 -2.98 3.66 13.40; O89 -3.87 0.05 13.70; O94 0.27 0.18 14.24; Zr100 -1.72 -0.44 14.41; Zr103 -1.35 3.55 14.78; O107 -2.14 1.53 14.81; O109 -0.48 -2.23 14.83; O111 0.19 5.19 14.86; O113 -3.00 -1.95 15.13; O114 -2.33 5.47 15.11; O117 0.39 2.55 15.77; O119 -3.37 3.15 16.04; Mo127 -2.03 1.50 19.43; C128 -2.45 -0.21 20.48; O129 -2.67 -1.17 21.06; C130 -2.82 2.65 20.96; O131 -3.26 3.29 21.78; C132 -3.88 1.37 18.52; O133 -4.88 1.20 18.01; C134 -0.16 1.53 20.27; O135 0.89 1.53 20.72; C136 -1.37 0.41 17.85; O137 -1.08 -0.23 16.94; C138 -1.53 3.21 18.41; O139 -1.19 4.15 17.86"}, "reactions": [{"sort": "loss of its CO to the gas", "equation": "Mo(CO)₆ → Mo(CO)₅* + CO", "reacting_bonds": {"where_the_path's_search_began": "at an OH bonded to two Zr", "bonds_to_form": ["Mo127–O119"], "bonds_to_break": ["Mo127–C128"]}, "outcome": "One saddle was found on the path.", "values": [{"quantity": "barrier, from the bound molecule to the highest saddle", "eV": {"r²SCAN+rVV10": 1.03, "HSE06-D3(BJ)": 1.07, "optB88-vdW": 1.02, "rev-vdW-DF2": 1.06, "ωB97M-V": 1.13}, "agreement": "The slab's 5 methods with dispersion span 0.11 eV, or 11% of r²SCAN+rVV10's value."}, {"quantity": "energy of the highest saddle, from the reactants apart", "eV": {"r²SCAN+rVV10": 0.31, "HSE06-D3(BJ)": 0.25, "optB88-vdW": 0.29, "rev-vdW-DF2": 0.56, "ωB97M-V": 0.37}, "agreement": "The slab's 5 methods with dispersion agree on the sign, and span 0.31 eV, or 100% of r²SCAN+rVV10's value."}, {"quantity": "reaction energy with all the products on the surface, from the reactants apart", "eV": {"r²SCAN+rVV10": -0.34, "HSE06-D3(BJ)": -0.48, "optB88-vdW": -0.31, "rev-vdW-DF2": -0.03, "ωB97M-V": -0.35}, "agreement": "The slab's 5 methods with dispersion agree on the sign, and span 0.45 eV, or 132% of r²SCAN+rVV10's value."}, {"quantity": "reaction energy with the by-product in the gas, from the reactants apart", "eV": {"r²SCAN+rVV10": -0.08, "HSE06-D3(BJ)": -0.28, "optB88-vdW": -0.09, "rev-vdW-DF2": 0.14, "ωB97M-V": -0.19}, "agreement": "The slab's 5 methods with dispersion disagree on the sign, and span 0.42 eV, about a value near zero."}, {"quantity": "desorption energy of the by-product, which includes the surface's relaxation afterwards, with no barrier searched for", "eV": {"r²SCAN+rVV10": 0.27, "HSE06-D3(BJ)": 0.2, "optB88-vdW": 0.23, "rev-vdW-DF2": 0.17, "ωB97M-V": 0.16}, "agreement": "The slab's 5 methods with dispersion agree on the sign, and span 0.11 eV, or 41% of r²SCAN+rVV10's value."}], "states": [{"state": "the path's start", "is": "a minimum", "energy_eV": -0.72, "lengths_Å": {"Mo127–O119": 3.99, "Mo127–C128": 2.05}, "bonded_neighbours_Å": {"O119": "H125 0.97, Zr97 2.18, Zr103 2.42", "Mo127": "C134 2.03, C128 2.05, C138 2.06, C136 2.06, C130 2.06, C132 2.07", "C128": "O129 1.14, Mo127 2.05"}, "bader_charges_e": {"O119": -1.26, "Mo127": 1.46, "C128": 0.95, "sum over the atoms from the gas": -0.03}, "gap_eV": {"r²SCAN+rVV10": 3.5, "HSE06-D3(BJ)": 4.49}, "dipole_e_Å": 0.16, "other_bonds_since_the_reactants": "Zr100–O135 formed"}, {"state": "the saddle", "is": "a saddle", "energy_eV": 0.31, "lengths_Å": {"Mo127–O119": 2.84, "Mo127–C128": 2.6}, "angles_deg": {"C128–Mo127–O119": 64}, "imaginary_wavenumber_per_cm": 149, "bonded_neighbours_Å": {"O119": "H125 0.97, Zr97 2.20, Zr103 2.56", "Mo127": "C138 1.95, C134 2.01, C136 2.04, C130 2.06, C132 2.07, C128 2.60", "C128": "O129 1.14, Mo127 2.60, Zr103 2.82"}, "bader_charges_e": {"O119": -1.25, "Mo127": 1.46, "C128": 1.03}, "gap_eV": {"r²SCAN+rVV10": 2.19, "HSE06-D3(BJ)": 2.88}, "dipole_e_Å": -0.29, "other_bonds_since_the_reactants": "Zr100–O135 and Zr103–C128 formed"}, {"state": "the path's end", "is": "a minimum", "energy_eV": -0.35, "lengths_Å": {"Mo127–O119": 2.28, "Mo127–C128": 3.86}, "bonded_neighbours_Å": {"O119": "H125 0.96, Zr97 2.19, Mo127 2.28", "Mo127": "C138 1.97, C134 2.02, C136 2.04, C130 2.04, C132 2.06, O119 2.28", "C128": "O129 1.13, Zr103 2.57"}, "bader_charges_e": {"O119": -1.26, "Mo127": 1.5, "C128": 1.16}, "gap_eV": {"r²SCAN+rVV10": 2.53, "HSE06-D3(BJ)": 3.26}, "dipole_e_Å": -0.51, "other_bonds_since_the_reactants": "Zr100–O135 and Zr103–C128 formed, and Zr103–O119 parted"}, {"state": "the surface after the step", "is": "a minimum", "lengths_Å": {"Mo127–O119": 2.27}, "bonded_neighbours_Å": {"O119": "H125 0.96, Zr97 2.17, Mo127 2.27", "Mo127": "C138 1.97, C134 2.00, C130 2.04, C136 2.05, C132 2.08, O119 2.27"}, "bader_charges_e": {"O119": -1.27, "Mo127": 1.51}, "gap_eV": {"r²SCAN+rVV10": 2.62, "HSE06-D3(BJ)": 3.32}, "band_edges_from_the_vacuum_eV": {"r²SCAN+rVV10": {"highest_filled": -6.04, "lowest_empty": -3.42}, "HSE06-D3(BJ)": {"highest_filled": -6.39, "lowest_empty": -3.07}}, "dipole_e_Å": -0.55, "other_bonds_since_the_reactants": "Zr100–O135 formed, and Zr103–O119 parted"}, {"state": "the leaving gas", "is": "a molecule of CO", "bonded_neighbours_Å": {"C128": "O129 1.13"}, "bader_charges_e": {"C128": 1.21}, "homo_lumo_gap_eV": {"r²SCAN+rVV10": 7.82, "HSE06-D3(BJ)": 9.19}}], "vibrations_at_its_top": {"method": "r²SCAN+rVV10, harmonic, with imaginary wavenumbers written as negative", "moving_atoms": "C6MoO6", "zero_point_energy_less_the_reactants_eV": -0.01, "wavenumbers_per_cm": [2128, 2057, 2046, 2003, 1996, 1953, 640, 608, 605, 566, 548, 538, 494, 478, 442, 422, 409, 384, 377, 374, 344, 338, 211, 155, 140, 103, 100, 95, 89, 79, 75, 71, 66, 57, 46, 33, 29, 21, -135]}, "positions_Å": {"the saddle": "Zr97 7.75 2.08 14.31; Zr100 10.25 -0.44 14.41; Zr103 10.64 3.55 14.78; O119 8.49 3.13 16.10; H125 7.96 3.87 16.41; Mo127 9.70 2.31 18.53; C128 10.64 4.48 17.45; O129 11.00 5.45 17.92; C130 7.84 1.52 18.14; O131 6.87 0.93 17.98; C132 8.87 3.83 19.66; O133 8.40 4.62 20.33; C134 10.43 0.74 17.49; O135 10.80 -0.21 16.95; C136 11.62 2.67 19.11; O137 12.70 2.75 19.49; C138 9.69 1.22 20.14; O139 9.69 0.58 21.10", "the surface after the step": "Zr97 7.72 2.08 14.30; Zr100 10.24 -0.41 14.44; O119 8.19 3.08 16.18; H125 7.55 3.78 16.37; Mo127 9.02 2.38 18.17; C130 7.47 1.06 18.34; O131 6.65 0.26 18.44; C132 7.92 3.88 19.08; O133 7.34 4.69 19.64; C134 10.08 0.87 17.38; O135 10.65 -0.06 16.97; C136 10.65 3.61 18.13; O137 11.60 4.25 18.21; C138 9.65 1.81 19.95; O139 10.01 1.47 20.99"}}, {"sort": "a reaction in which its C bonds to the face's O", "equation": "Mo(CO)₆ → MoC₆O₆*, with new covalent bonds", "reacting_bonds": {"where_the_path's_search_began": "as in a pose that reacted while it was relaxed", "bonds_to_form": ["C134–O106"], "pairs_that_the_search_drew_together": ["O135–Zr99", "O137–Zr105"]}, "outcome": "One saddle was found on the path.", "values": [{"quantity": "barrier, from the bound molecule to the highest saddle", "eV": {"r²SCAN+rVV10": 0.81, "HSE06-D3(BJ)": 0.85, "optB88-vdW": 0.87, "rev-vdW-DF2": 0.87, "ωB97M-V": 1.03}, "agreement": "The slab's 5 methods with dispersion span 0.22 eV, or 27% of r²SCAN+rVV10's value."}, {"quantity": "energy of the highest saddle, from the reactants apart", "eV": {"r²SCAN+rVV10": 0.1, "HSE06-D3(BJ)": 0.02, "optB88-vdW": 0.15, "rev-vdW-DF2": 0.37, "ωB97M-V": 0.28}, "agreement": "The slab's 5 methods with dispersion agree on the sign, and span 0.35 eV, about a value near zero."}, {"quantity": "reaction energy with all the products on the surface, from the reactants apart", "eV": {"r²SCAN+rVV10": -0.63, "HSE06-D3(BJ)": -0.93, "optB88-vdW": -0.44, "rev-vdW-DF2": -0.3, "ωB97M-V": -0.42}, "agreement": "The slab's 5 methods with dispersion agree on the sign, and span 0.63 eV, or 100% of r²SCAN+rVV10's value."}], "notes": ["Where two minima follow each other on the path, the saddle between them wasn't located. They can differ in conformation or in bonding."], "states": [{"state": "the saddle", "is": "a saddle", "energy_eV": 0.1, "lengths_Å": {"C134–O106": 1.91, "O135–Zr99": 2.38, "O137–Zr105": 3.02}, "imaginary_wavenumber_per_cm": 278, "bonded_neighbours_Å": {"Zr99": "8 O at 2.06 to 2.38", "Zr105": "O84 2.09, O85 2.16, O108 2.16, O112 2.18, O115 2.23, O110 2.27, O118 2.36", "O106": "Zr101 2.11, Zr104 2.33, Zr99 2.34", "C134": "O135 1.19, Mo127 2.15", "O135": "C134 1.19, Zr99 2.38", "O137": "C136 1.15"}, "bader_charges_e": {"Zr99": 2.69, "Zr105": 2.71, "O106": -1.19, "C134": 0.94, "O135": -1.29, "O137": -1.22, "sum over the atoms from the gas": -0.27}, "gap_eV": {"r²SCAN+rVV10": 3.15, "HSE06-D3(BJ)": 3.91}, "dipole_e_Å": -0.29}, {"state": "the path's end", "is": "a minimum", "energy_eV": -0.63, "lengths_Å": {"C134–O106": 1.32, "O135–Zr99": 2.28, "O137–Zr105": 2.52}, "bonded_neighbours_Å": {"Zr99": "O111 2.02, O96 2.09, O90 2.11, O120 2.22, O135 2.28, O87 2.29, O78 2.38", "Zr105": "8 O at 2.12 to 2.52", "O106": "C134 1.32, Zr101 2.07", "C134": "O135 1.28, O106 1.32, Mo127 2.23", "O135": "C134 1.28, Zr99 2.28", "O137": "C136 1.17, Zr105 2.52"}, "bader_charges_e": {"Zr99": 2.68, "Zr105": 2.73, "O106": -1.3, "C134": 1.22, "O135": -1.29, "O137": -1.27, "sum over the atoms from the gas": -0.24}, "gap_eV": {"r²SCAN+rVV10": 2.78, "HSE06-D3(BJ)": 3.52}, "dipole_e_Å": -0.76, "other_bonds_since_the_reactants": "Zr99–O106 and Zr104–O106 parted"}]}], "rates": {"about": "Rates are by transition-state theory, from each named method's energies on r²SCAN+rVV10's structures, with a value for each temperature. The spread is the range of the methods' logarithms. rev-vdW-DF2 and optB88-vdW are close kin, so their agreement shows little. Gases are ideal, with their translation, rigid rotation, symmetry number and spin. Calculated vibrations are r²SCAN+rVV10's harmonic ones, of the whole molecule and of the surface's light atoms that it engages. A small imaginary one counts as real, and any under 50 cm⁻¹ is raised to that. Estimated vibrations come from a rule of ours, which turns a gas's rigid motions into soft vibrations and is fitted to calculated ones, so their prefactors are only typical ones. On 919 calculated states, most of them outside that fit, it misses the free energy's thermal part by 12% on average (about 13-fold in a rate at 280 °C), and by far more with bulky ligands, so it's shifted to match a like calculated state where there is one. Every site is taken to cover 0.2 nm², to match the calculated one, to ignore its neighbours and to trap each molecule that strikes it while it's empty. Desorption follows from that by detailed balance. “At once” marks a constant over kT/h, about 10¹³ s⁻¹, where this theory fails and no spread is given. A reaction's rate is how fast an unreacted site is converted for good, if that were its only reaction. A product can fall back until its by-product leaves, or until a further step uses it up, which is assumed to take a second. Only the time that a site spends unreacted is counted, so a rate can exceed that step's. The rate includes the wait for a molecule, so it can't exceed the collisions, and methods that all reach that limit may still differ on the barrier. Tunnelling, other conformers and a weakly bound molecule's free gliding are left out, so the spread isn't the whole error. These are single steps on an ideal face, and not rates of growth.", "celsius": [150, 250, 350, 450], "gas_pressure_Pa": 10, "log10_collisions_with_a_site_per_second": [4.2, 4.2, 4.1, 4.1], "the_whole_molecule": {"vibrations": "calculated", "entropy_of_adsorption_J_per_mol_K_at_250_C_and_1_bar": -174, "desorption": {"log10_prefactor_per_second_at_250_C": 17.0, "arrhenius_activation_energy_eV_at_250_C": {"r²SCAN+rVV10": 0.61, "optB88-vdW": 0.62, "HSE06-D3(BJ)": 0.72, "ωB97M-V": 0.64}, "log10_rate_constant_per_second": {"r²SCAN+rVV10": [9.8, 11.2, 12.1, 12.7], "rev-vdW-DF2": [12.3, "at once", "at once", "at once"], "optB88-vdW": [9.7, 11.1, 12.0, 12.7], "HSE06-D3(BJ)": [8.5, 10.1, 11.2, 12.0], "ωB97M-V": [9.3, 10.8, 11.8, 12.5], "spread": [3.8, null, null, null]}}, "log10_share_of_sites_taken_if_it_did_not_react": {"r²SCAN+rVV10": [-5.6, -7.0, -8.0, -8.7], "rev-vdW-DF2": [-8.1, -9.0, -9.7, -10.1], "optB88-vdW": [-5.5, -6.9, -7.9, -8.6], "HSE06-D3(BJ)": [-4.3, -6.0, -7.1, -7.9], "ωB97M-V": [-5.1, -6.7, -7.7, -8.4], "spread": [3.8, 3.0, 2.6, 2.2]}}, "reactions": [{"equation": "Mo(CO)₆ → Mo(CO)₅* + CO", "vibrations": "calculated", "over_its_transition_state_from_the_bound_molecule": {"log10_prefactor_per_second_at_250_C": 12.6, "arrhenius_activation_energy_eV_at_250_C": {"r²SCAN+rVV10": 1.01, "rev-vdW-DF2": 1.05, "optB88-vdW": 1.0, "HSE06-D3(BJ)": 1.06, "ωB97M-V": 1.11}, "log10_rate_constant_per_second": {"r²SCAN+rVV10": [0.6, 2.9, 4.4, 5.6], "rev-vdW-DF2": [0.1, 2.5, 4.1, 5.3], "optB88-vdW": [0.7, 3.0, 4.5, 5.6], "HSE06-D3(BJ)": [0.0, 2.4, 4.1, 5.3], "ωB97M-V": [-0.6, 1.9, 3.6, 4.9], "spread": [1.3, 1.1, 0.9, 0.7]}}, "log10_reverse_rate_constant_per_second": {"r²SCAN+rVV10": [5.1, 6.5, 7.5, 8.3], "rev-vdW-DF2": [5.9, 7.3, 8.1, 8.8], "optB88-vdW": [5.7, 7.0, 8.0, 8.6], "HSE06-D3(BJ)": [4.2, 5.9, 7.0, 7.8], "ωB97M-V": [4.3, 5.9, 7.0, 7.8], "spread": [1.7, 1.4, 1.1, 1.0]}, "desorption_of_its_by_product": "at once", "log10_chance_that_a_colliding_molecule_reacts_before_it_leaves": {"r²SCAN+rVV10": [-9.2, -8.3, -7.7, -7.2], "rev-vdW-DF2": [-12.1, -10.7, -9.6, -8.9], "optB88-vdW": [-9.0, -8.1, -7.5, -7.0], "HSE06-D3(BJ)": [-8.4, -7.7, -7.1, -6.7], "ωB97M-V": [-9.9, -8.9, -8.2, -7.6], "spread": [3.7, 3.0, 2.5, 2.2]}, "log10_rate_per_site_per_second_if_it_were_the_only_reaction": {"r²SCAN+rVV10": [-5.0, -4.2, -3.6, -3.1], "rev-vdW-DF2": [-7.9, -6.5, -5.5, -4.8], "optB88-vdW": [-4.8, -4.0, -3.4, -3.0], "HSE06-D3(BJ)": [-4.2, -3.5, -3.0, -2.6], "ωB97M-V": [-5.8, -4.8, -4.1, -3.5], "spread": [3.7, 3.0, 2.5, 2.2]}}, {"equation": "Mo(CO)₆ → MoC₆O₆*, with new covalent bonds", "note": "By r²SCAN+rVV10 at 150 °C its product mostly falls back, so its rate rests on the assumed further step, and would be higher if that is quicker.", "vibrations": "calculated and estimated", "over_its_transition_state_from_the_bound_molecule": {"log10_prefactor_per_second_at_250_C": 12.6, "log10_rate_constant_per_second": {"r²SCAN+rVV10": [3.1, 4.9, 6.2, 7.1], "rev-vdW-DF2": [2.4, 4.4, 5.7, 6.7], "optB88-vdW": [2.4, 4.4, 5.7, 6.7], "HSE06-D3(BJ)": [2.7, 4.6, 5.9, 6.8], "ωB97M-V": [0.5, 2.8, 4.4, 5.5], "spread": [2.6, 2.1, 1.8, 1.6]}}, "log10_rate_per_site_per_second_if_it_were_the_only_reaction": {"r²SCAN+rVV10": [-6.3, -7.7, -8.6, -9.3], "rev-vdW-DF2": [-10.2, -10.9, -11.3, -11.6], "optB88-vdW": [-8.6, -9.5, -10.2, -10.6], "HSE06-D3(BJ)": [-2.8, -4.9, -6.3, -7.3], "ωB97M-V": [-8.8, -9.7, -10.3, -10.8], "spread": [7.4, 6.0, 5.0, 4.3]}}]}, "notes_on_the_results": {"doubts": ["Every OH bridges two Zr, whereas half of those on the like face of HfO₂ are terminal, so the two differ in their sites as well as their cation."]}, "run_times": ["placing of the adsorbate's starts, by geometry alone: 4 s on 4 vCPUs (Intel Xeon).", "relaxations with a learned potential, and not DFT, 2 runs (139 atoms): 2 to 54 s each on one shared H100.", "anneals by molecular dynamics, and relaxations with a learned potential, and not DFT, 3 runs (137 to 139 atoms): 19 to 44 s each on one shared H100.", "search for poses with the learned potential PET-MAD-S 1.6.0 and D3 (139 atoms): 2,322 s on 16 vCPUs (AMD EPYC).", "r²SCAN+rVV10 relaxation, with the learned potential PET-MAD choosing the steps, 11 runs (126 to 139 atoms): 37 to 305 s each on 16 vCPUs (AMD EPYC).", "r²SCAN+rVV10 single point, with a search for lower electronic states, 13 runs (126 to 139 atoms): 90 to 187 s each on 16 vCPUs (AMD EPYC).", "r²SCAN+rVV10 relaxation of a molecule in the DFT code, with the learned potential PET-MAD choosing the steps, 2 runs (2 to 13 atoms): 18 to 85 s each on 8 vCPUs (AMD EPYC).", "r²SCAN+rVV10 single point of a molecule in the DFT code, with a search for lower electronic states, 2 runs (2 to 13 atoms): 18 to 46 s each on 8 vCPUs (AMD EPYC).", "search for the step's paths with the learned potential PET-MAD and D3(BJ) (139 atoms): 8,425 s on 16 vCPUs (AMD EPYC).", "first guesses at the step's saddles with the learned potential PET-MAD and D3(BJ) (139 atoms): 521 s on 16 vCPUs (Intel Xeon).", "searches for saddles and their ends with a learned potential, and not DFT, 3 runs (139 atoms): 59 to 514 s each on one shared H100.", "turning groups about their bonds, with no energies: 2 s on 4 vCPUs (AMD EPYC).", "checks of the proposed structures with the learned potential PET-MAD and D3(BJ) (139 atoms): 368 s on 8 vCPUs (AMD EPYC).", "r²SCAN+rVV10 search for saddles and their ends in the DFT code, with the learned potential PET-MAD choosing the steps, 2 runs (139 atoms): 1,530 to 3,246 s each on 16 vCPUs (AMD EPYC).", "rev-vdW-DF2 single point of a molecule in the DFT code, with a search for lower electronic states, 2 runs (2 to 13 atoms): 15 to 25 s each on 8 vCPUs (AMD EPYC).", "optB88-vdW single point of a molecule in the DFT code, with a search for lower electronic states, 2 runs (2 to 13 atoms): 17 to 25 s each on 8 vCPUs (AMD EPYC).", "HSE06-D3(BJ) single point of a molecule in the DFT code, with a search for lower electronic states (13 atoms): 9 s on one H200.", "ωB97M-V single point of a molecule in the DFT code, with a search for lower electronic states (13 atoms): 17 s on one H200.", "HSE06-D3(BJ) single point of a molecule in the DFT code, with a search for lower electronic states (2 atoms): 20 s on 8 vCPUs (AMD EPYC).", "ωB97M-V single point of a molecule in the DFT code, with a search for lower electronic states (2 atoms): 39 s on 8 vCPUs (AMD EPYC).", "rev-vdW-DF2 single point, with a search for lower electronic states, 2 runs (126 to 139 atoms): 57 to 71 s each on 16 vCPUs (AMD EPYC).", "optB88-vdW single point, with a search for lower electronic states, 2 runs (126 to 139 atoms): 43 to 98 s each on 16 vCPUs (AMD EPYC).", "HSE06-D3(BJ) single point, with a search for lower electronic states, 2 runs (126 to 139 atoms): 20 to 21 s each on one H200.", "ωB97M-V single point, with a search for lower electronic states, 2 runs (126 to 139 atoms): 56 to 71 s each on one H200.", "rev-vdW-DF2 single points on 4 structures in the DFT code, with a search for lower electronic states (139 atoms): 422 s on 16 vCPUs (AMD EPYC).", "optB88-vdW single points on 4 structures in the DFT code, with a search for lower electronic states (139 atoms): 358 s on 16 vCPUs (AMD EPYC).", "HSE06-D3(BJ) single points on 4 structures in the DFT code, with a search for lower electronic states (139 atoms): 107 s on one H200.", "ωB97M-V single points on 4 structures in the DFT code, with a search for lower electronic states (139 atoms): 214 s on one H200.", "rev-vdW-DF2 single points on 3 structures in the DFT code, with a search for lower electronic states (139 atoms): 257 s on 16 vCPUs (AMD EPYC).", "optB88-vdW single points on 3 structures in the DFT code, with a search for lower electronic states (139 atoms): 295 s on 16 vCPUs (AMD EPYC).", "HSE06-D3(BJ) single points on 3 structures in the DFT code, with a search for lower electronic states (139 atoms): 58 s on one H200.", "ωB97M-V single points on 3 structures in the DFT code, with a search for lower electronic states (139 atoms): 153 s on one H200.", "r²SCAN+rVV10 force constants by finite differences in the DFT code, 7 runs (126 to 139 atoms): 145 to 1,662 s each on 16 vCPUs (AMD EPYC).", "r²SCAN+rVV10 force constants by finite differences in the DFT code, 2 runs (2 to 13 atoms): 33 to 432 s each on 8 vCPUs (AMD EPYC)."]}